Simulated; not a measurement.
{"formula": "RbZn3F9", "space_group": "P6/mmm", "property": "band gap", "method": {"name": "HSE06, without phonons or spin–orbit coupling", "program": "dft", "known_error": "In our tests HSE06 closed several narrow gaps, of up to 0.3 eV, and an optical one of 0.75 eV. A zero can also be false where the real crystal has a lower symmetry."}, "notes": ["The calculation keeps the crystal's symmetry, so it could miss a gap that needs orbitals or charges to order, or atoms to pair."], "caution": "The crystal's structure or ground state is in some doubt; see the notes after the results.", "values": {"band_gap_eV": 0.0}, "structure": {"cell": {"a": 7.358, "c": 3.843}, "sites": [["Rb", "1a", 0, 0, 0], ["Zn", "3g", 0.5, 0, 0.5], ["F", "3f", 0.5, 0, 0], ["F", "6m", 0.2019, 0.4038, 0.5]], "relaxed_in": "r²SCAN", "starting_structure": "a calculated one from the Alexandria database"}, "ground_state": {"method": "r²SCAN", "program": "dft", "energy_above_hull_meV_per_atom": 19, "band_gap_eV": 0.0, "magnetic_order": "none"}, "notes_on_the_results": {"notes": ["The remaining notes are on the crystal's structure and ground state.", "By the formula's charges, its anions' p bands have holes, which r²SCAN tends to spread too far. A real crystal would probably trap those, on single anions or between two, and so have a gap."]}, "run_times": {"this_property": ["HSE06 single point with band energies (13 atoms, 112 k-points, bands at 8 k-points): 44 s on 16 vCPUs (Intel Xeon)."]}}